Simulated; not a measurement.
{"formula": "Rh", "space_group": "P6_3/mmc", "property": "plasma frequency and Fermi velocity", "method": {"name": "r²SCAN", "program": "The DFT code and BoltzTraP2 26.3.1", "known_error": "In our tests on 28 metals, its plasma frequencies missed the measured ones by 13% in the median and were mostly too high, most of all in the magnets Fe and FeSn, at 1.7 and 2.6 times the measured."}, "notes": ["BoltzTraP2 interpolated the bands from 1254 irreducible k-points. The sums over the Fermi surface are at 300 K, without spin–orbit coupling. The plasma frequency is Drude's, unscreened. All electrons are taken to have one mean free path λ, which isn't calculated. Correlations that make electrons heavier are left out."], "caution": "The crystal's structure or ground state is in some doubt; see the notes after the results.", "structure": {"cell": {"a": 2.701, "c": 4.356}, "sites": [["Rh", "2c", "1/3", "2/3", 0.25]], "relaxed_in": "r²SCAN", "starting_structure": "a calculated one from the Alexandria database"}, "values": {"plasma_frequency_eV": 8.38, "rms_fermi_velocity_1e5_m_per_s": 4.89, "resistivity_times_mean_free_path_1e-16_ohm_m2": 3.73, "lowest_plasma_frequency_eV": 7.97, "highest_plasma_frequency_eV": 9.15, "resistivity_times_mean_free_path_along_best_axis_1e-16_ohm_m2": 2.82, "resistivity_times_mean_free_path_along_worst_axis_1e-16_ohm_m2": 4.44}, "measured": ["Measured on Rh (Fm-3m): plasma energy 5.19 eV (from infrared Drude fit, optical).", "Measured on Rh (Fm-3m): plasma energy 4.16 eV (from infrared Drude fit, optical).", "Measured on Rh (Fm-3m): product of resistivity and mean free path 4.5 10⁻¹⁶ Ω m² (film, by Fuchs' model, Fuchs-Sondheimer fit of resistivity against thickness)."], "ground_state": {"method": "r²SCAN", "program": "dft", "energy_above_hull_meV_per_atom": 46, "magnetic_order": "none"}, "notes_on_the_results": {"notes": ["The plasma frequency is 7.97 eV in the ab plane and 9.15 along c, with a root mean square of 8.38. On their own k-mesh, these sums have 1.55 states per eV and atom at the Fermi level.", "The resistivity times λ is 4.44 × 10⁻¹⁶ Ω m² in the ab plane and 2.82 along c, with a harmonic mean of 3.73.", "The remaining notes are on the crystal's structure and ground state.", "Another structure of this formula, a measured one (COD 9008482) in space group Fm-3m, lies 46 meV per atom below the crystal."]}, "run_times": {"this_property": ["r²SCAN single point with band energies, 5 runs (2 atoms, 2,025 k-points): from 6 s (bands at 198 k-points) to 11 s (bands at 1,254 k-points) on 4 vCPUs (AMD EPYC), summing to 43 s.", "BoltzTraP2, band interpolation and Boltzmann transport, 3 runs (2 atoms, 6 bands): from 11 s (198 irreducible k-points) to 28 s (1,254 irreducible k-points) on 4 vCPUs (AMD EPYC), summing to 52 s.", "Together these used 6.3 vCPU-minutes."]}}